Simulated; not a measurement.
{"formula": "K2NaHTe", "space_group": "P4/mmm", "property": "spin–orbit splittings at the band edges", "method": {"name": "r²SCAN with spin–orbit coupling", "program": "dft", "known_error": "In our tests on 11 semiconductors with no atom heavier than tellurium, r²SCAN's split-off energies were typically 5% under the measured ones (in Carrier and Wei, arXiv:cond-mat/0403409), while its gaps are usually too narrow, and its spin splittings have had only one test against measurement (Sakano et al., arXiv:1205.3005)."}, "notes": ["The bands, and so the gap, were made self-consistent with spin–orbit coupling, with no atom moved.", "The crystal has an inversion, which with time reversal keeps every level twofold, so no band's spins are split.", "The remaining notes are on the crystal's structure and ground state.", "The gap in r²SCAN+rVV10 is typically 20 to 30% too narrow, by our tests.", "With spin–orbit coupling a gap in r²SCAN+rVV10 is usually too narrow, so it needn't be nearer the real one than the gap without."], "caution": "Some of these results are doubtful; see the notes after them.", "values": {"r²SCAN_gap_without_the_coupling_eV": 2.14, "r²SCAN_gap_with_the_coupling_eV": 2.0, "valence_top_at": "Γ", "conduction_bottom_at": "A", "valence_spin_splitting_meV": 0, "valence_spin_splitting_coefficient_α_eV_Å": 0, "conduction_spin_splitting_meV": 0, "conduction_spin_splitting_coefficient_α_eV_Å": 0}, "structure": {"cell": {"a": 5.225, "c": 4.961}, "sites": [["K", "2e", 0, 0.5, 0.5], ["Na", "1a", 0, 0, 0], ["H", "1b", 0, 0, 0.5], ["Te", "1c", 0.5, 0.5, 0]], "relaxed_in": "r²SCAN+rVV10", "starting_structure": "a calculated one from the Alexandria database"}, "ground_state": {"method": "r²SCAN+rVV10", "program": "dft", "energy_above_hull_meV_per_atom": 46, "magnetic_order": "none"}, "notes_on_the_results": {"notes": ["Without the coupling, the valence edge at Γ has three levels within 337 meV. With it, the second pair of levels there lies 267 meV lower than the first, and the third 858 meV lower. The closest fit to one threefold level has a split-off energy of 678 meV. That doesn't count as a value, since levels so far apart may be unrelated, and fit by chance.", "Without the coupling, the conduction edge isn't a threefold level that lies clear of the other bands, so it gets no split-off energy."]}, "run_times": {"this_property": ["r²SCAN single point, 2 runs (5 atoms): 5 s (72 k-points) and 8 s (250 k-points) on 4 vCPUs (Intel Xeon).", "r²SCAN single point with band energies, 2 runs (5 atoms, 72 k-points): 5 s (bands at 6 k-points) and 6 s (bands at 54 k-points) on 4 vCPUs (Intel Xeon).", "r²SCAN+SOC single point with band energies (5 atoms, 72 k-points, with a search for the band edges over many further k-points): 3 s on 16 vCPUs (AMD EPYC).", "Together these used 2.4 vCPU-minutes."]}}